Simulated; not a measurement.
{"formula": "Sr2Pd4Zn3Ga", "space_group": "P-4m2", "property": "optical response and colour of a metal", "method": {"name": "r²SCAN", "program": "dft", "known_error": "In our tests on 21 metals, its reflectance near 633 nm missed the measured one by 4 percentage points in the median, but by 19 to 28 in copper, TiN and AuAl₂, and in an earlier test by 38 in VN."}, "notes": ["The spectrum is that of independent particles, without local fields or spin–orbit coupling. The free electrons' damping isn't calculated, but taken as 0.1 eV. The transitions between bands are smeared by 0.1 eV, and their lifetimes, which would smooth peaks and dips, are left out.", "A reflectance is a flat surface's at normal incidence, and the colour is that of its mirror reflection in daylight. They and ε are means over polarisations. The film is free-standing and has that mean ε, and the sunlight is AM1.5G. The sphere is far smaller than the wavelength, and a value for a range is a mean over photon energy.", "The lowest plasmon is taken as the first energy at which ε₁ rises through zero with an ε₂ under 2, or under 5 if that zero is sharp. The strongest peak of energy loss can lie far higher. Over 8 eV ε₁ often grazes zero, so the plasmon can be many eV wide, and another zero could have counted. Its energy hasn't been tested against measurement."], "values": {"unscreened_plasma_energy_of_free_electrons_eV": 4.33, "least_unscreened_plasma_energy_over_polarisations_eV": 3.32, "polarisation_of_plasmon_and_onset": "across c", "lowest_plasmon_eV": 10.93, "interband_onset_eV": null, "reflectance_percent": {"450 nm": 54, "550 nm": 66, "633 nm": 69, "650 nm": 69}, "permittivity_at_633_nm": {"ε1": -12, "ε2": 13}, "interband_ε2": {"0.5 eV": 83, "0.75 eV": 56, "1 eV": 42, "1.25 eV": 28, "1.5 eV": 20, "2 eV": 12, "3 eV": 6.7, "5 eV": 3.8}, "plasmonic_quality_−ε1/ε2_at_633_nm": 0.89, "colour_CIELAB": {"L*": 85, "a*": -2, "b*": 11, "C*": 11}, "sunlight_absorbed_by_an_opaque_piece_percent": 31, "daylight_through_a_10_nm_film_percent": 36, "width_of_hyperbolic_range_eV": 0.0, "absorption_of_a_small_sphere_in_water_um2_per_um3": {"400 to 700 nm": 29, "700 to 1350 nm": 4.4}, "mean_interband_ε2_from_800_to_2500_nm": 43}, "structure": {"cell": {"a": 4.356, "c": 10.369}, "sites": [["Sr", "2g", 0, 0.5, 0.2435], ["Pd", "1a", 0, 0, 0], ["Pd", "1b", 0.5, 0.5, 0], ["Pd", "2g", 0, 0.5, 0.626], ["Zn", "1c", 0.5, 0.5, 0.5], ["Zn", "2g", 0, 0.5, 0.872], ["Ga", "1d", 0, 0, 0.5]], "relaxed_in": "r²SCAN", "starting_structure": "a calculated one from the Alexandria database"}, "ground_state": {"method": "r²SCAN", "program": "dft", "energy_above_hull_meV_per_atom": 26, "magnetic_order": "none"}, "notes_on_the_results": {"notes": ["The free electrons' plasma energy is 4.33 eV (4.8 across c and 3.3 along c). The plasmon is given for light polarised across c, where the crystal conducts best. That polarisation's ε₁ first rises through zero at 6.04 eV, but with an ε₂ of 2.6 that is too damped to count as a plasmon. With such a loss a zero counts only if its width is under a fifth of its energy, and this one's width is 3.28 eV. The lowest zero that is sharp, or has little loss, is the plasmon at 10.93 eV.", "For light polarised across c, the ε₂ of the transitions between bands is already over 1 at 0.3 eV, the lowest energy that is looked at, so no onset is given. A clear window, in which it stays under 1 just above the plasmon, is looked for only where the plasmon lies under 5 eV.", "At 633 nm, depending on the polarisation, it reflects 67% across c and 74% along c, a contrast of 6 points by the unrounded values.", "The absorption of a small sphere of it in water has no strong, clear peak between 0.5 and 5 eV, but rises to 94 μm² per μm³ by 5 eV. The sphere's plasmon needs ε₁ near −3.5 and a small ε₂.", "From 6.05 eV to 7.06 eV, ε₁ is negative for one polarisation and positive for another, and that is the widest of several such stretches. But to count as hyperbolic it has to be larger in size than ε₂ in both, and no such range is 0.05 eV wide. Within that stretch it comes nearest at 6.59 eV, where ε is 0.50 + 2.6i across c and −0.50 + 2.5i along c."]}, "run_times": {"this_property": ["r²SCAN single point with independent-particle optics (10 atoms, 294 k-points, 147-point k-mesh for the optics, 160 bands, k·p interpolation between the k-points): 99 s on 4 vCPUs (AMD EPYC)."]}}